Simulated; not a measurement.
{"formula": "Sr2FeWO6", "space_group": "P-1", "property": "altermagnetism and spin splitting", "method": {"name": "r²SCAN+U (U = 2.5 eV on Fe and 3 eV on W)", "program": "dft", "known_error": "Its classing of a given order agreed with a second analysis for all 137 antiferromagnets in our tests, so it is as sure as the calculated order and structure."}, "notes": ["These values belong to the calculated collinear order, which may well not be the real one, and another order would have others.", "The values leave out spin–orbit coupling.", "The remaining notes are on the crystal's structure and ground state.", "In our tests on oxides, the gap in r²SCAN with a U missed measured ones by 0.5 eV on average, and was about as often too wide as too narrow.", "r²SCAN+U can choose the wrong magnetic order, or give one to a crystal that really has none.", "With a U, an order of the d orbitals can distort a crystal far more than it really does."], "caution": "The crystal's structure or ground state is in some doubt; see the notes after the results.", "structure": {"cell": {"a": 5.563, "b": 5.621, "c": 8.093, "alpha": 90.31, "beta": 90.75, "gamma": 90.05}, "sites": [["Sr", "2i", 0.0021, 0.5013, 0.2501], ["Sr", "2i", 0.4978, 0.9963, 0.2497], ["Fe", "1a", 0, 0, 0], ["Fe", "1h", 0.5, 0.5, 0.5], ["W", "1b", 0, 0, 0.5], ["W", "1e", 0.5, 0.5, 0], ["O", "2i", 0.0045, 0.9685, 0.2635], ["O", "2i", 0.2014, 0.7209, 0.5184], ["O", "2i", 0.217, 0.3002, 0.0078], ["O", "2i", 0.2798, 0.1956, 0.491], ["O", "2i", 0.3029, 0.7759, 0.9806], ["O", "2i", 0.493, 0.5313, 0.2364]], "relaxed_in": "r²SCAN+U (U = 2.5 eV on Fe and 3 eV on W)", "starting_structure": "a calculated one from the Materials Project"}, "values": {"is_altermagnet": false, "largest_spin_moment_within_a_sphere_μB": 3.48}, "measured": ["Measured on Sr2FeWO6 (P21/c): ordered moment 3.86 μB (for Fe, 10 K, neutron powder diffraction)."], "ground_state": {"method": "r²SCAN+U", "program": "dft", "energy_above_hull_meV_per_atom": 0, "magnetic_order": "antiferromagnetic"}, "notes_on_the_results": {"notes": ["In the calculated order, spins are parallel out to 5.56 Å, and opposed in all of the Fe1–Fe1 pairs at 5.62 Å and in all of the Fe2–Fe2 pairs at 5.62 Å. An element's sites are numbered as they come in the structure. The real crystal's pattern can be another.", "It isn't an altermagnet, since a translation takes one spin's atoms to the other's, which makes the two spins' bands the same at every k-point. None of the orders that were searched is one.", "The remaining notes are on the crystal's structure and ground state.", "The crystal's relaxation began in space group C2/m with 20 atoms in the primitive cell, and didn't keep that symmetry.", "The lowest calculated mixture of competing phases rests on the fitted energy of Fe, with which that metal's compounds are usually off by 0.1 eV for each of its atoms, and seldom by over 0.3. Alloys and other metal-rich compounds of Fe are left out in r²SCAN+U, and one of them might lower the mixture."]}}